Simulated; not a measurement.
{"formula": "ZrMo2", "space_group": "Fd-3m", "property": "relaxed structure and ground state", "method": {"name": "r²SCANh", "program": "dft", "in_general": "The crystal is relaxed with density functional theory in a plane-wave PAW code, using r²SCANh, a hybrid of r²SCAN with a tenth of exact exchange, with spin. DFT starts from a learned potential's guess (PET-MAD or PET-OMat) where that lies near the starting structure, and from the starting structure too where the guess goes far. A few collinear magnetic orders are tried wherever a moment survives, and the relaxation keeps the starting symmetry unless such an order lowers it. All this is at 0 K, for perfectly ordered crystals, without zero-point energy, spin–orbit coupling, a Hubbard U or long-range dispersion forces. Here r²SCAN relaxes each crystal first and searches its magnetic orders. r²SCANh then relaxes it again on a coarser k-mesh, and its energy is corrected to the usual mesh by the change that r²SCAN shows between the two. That leaves an error of about 2 meV per atom in an insulator, and up to 20 in a metal. Where both functionals give a crystal no moments and a gap of over 0.15 eV, and r²SCAN shows that the coarser mesh displaces its structure, that is corrected in the same way."}, "notes": ["r²SCANh began from r²SCAN's result, and ran on a coarser k-mesh. Its energy is corrected to the usual mesh by the change that r²SCAN shows between the two, which in a metal leaves it uncertain by 5 to 20 meV per atom."], "structure": {"origin_choice": 2, "cell": {"a": 7.58}, "sites": [["Zr", "8a", 0.125, 0.125, 0.125], ["Mo", "16d", 0.5, 0.5, 0.5]], "relaxed_in": "r²SCANh", "starting_structure": "a measured one from the Crystallography Open Database", "before_relaxation": {"space_group": "Fd-3m", "origin_choice": 2, "cell": {"a": 7.587}, "sites": [["Zr", "8a", 0.125, 0.125, 0.125], ["Mo", "16d", 0.5, 0.5, 0.5]]}}, "values": {"volume_Å3_per_atom": 18.15, "density_g_per_cm3": 8.64, "formation_energy_eV_per_atom": -0.129, "band_gap_eV": 0.0, "magnetic_order": "ferromagnetic", "net_spin_moment_μB_per_formula_unit": 0.13, "largest_atomic_spin_moment_μB": 0.04}, "measured": ["Measured at an unlisted temperature: a = 7.587 Å (Rapp, Journal of the Less-Common Metals 21, 27, 1970; COD 1522745). The relaxed volume is 0.3% smaller."], "notes_on_the_results": {"notes": ["Relaxed ZrMo₂: space group Fd-3m, 6 atoms in the primitive cell, 18.15 Å³ per atom, 8.64 g/cm³", "Neighbours: Zr has 12 Mo at 3.14 Å and 4 Zr at 3.28 Å. Mo has 6 Mo at 2.68 Å and 6 Zr at 3.14 Å [icosahedron].", "Formation energy: −0.129 eV per atom, from ω-Zr (space group P6/mmm; r²SCANh puts this form 13 meV per atom lower than hcp Zr) and bcc Mo (space group Im-3m).", "Magnetism: ferromagnetic, with a net moment of 0.13 μB per formula unit (μ₀M = 0.027 T). The moments within atomic spheres, whose radii are about 0.4 of each atom's shortest bond and so grow with it, are Mo 0.04 μB. r²SCAN gives smaller moments or none. These came from a start with parallel high spins in r²SCANh, which ended 1 meV per atom below its run from r²SCAN's state, before any atom moved. Opposed spins of that size weren't tried, so they may lie lower.", "r²SCAN had relaxed the crystal to 18.27 Å³ per atom.", "Band gap (r²SCANh): none, so it is a metal."]}, "run_times": {"this_calculation": ["r²SCAN single point, 11 runs (6 atoms): from 2 s (5×5×5 k-mesh) to 24 s (7×7×7 k-mesh, spin-polarised, light settings) on 4 vCPUs, summing to 86 s.", "r²SCAN relaxation (6 atoms, 7×7×7 k-mesh, 4 steps): 15 s on 4 vCPUs (Intel Xeon 6975P-C).", "r²SCANh single point, 3 runs (6 atoms, 5×5×5 k-mesh): from 9 s to 28 s (spin-polarised) on 16 vCPUs (AMD EPYC), summing to 56 s.", "r²SCANh relaxation, 2 runs (6 atoms, 5×5×5 k-mesh, 4 steps): 33 s and 87 s (spin-polarised) on 16 vCPUs (AMD EPYC).", "Together these used 54 vCPU-minutes."]}}